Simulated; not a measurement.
{"formula": "Li2NiCo(PO4)2", "space_group": "P2_1/m", "property": "band gap", "method": {"name": "HSE06, without phonons or spin–orbit coupling", "program": "dft", "known_error": "In our tests on 44 magnetic insulators of 3d metals, HSE06 missed the measured gap, mostly an edge of absorption, by 0.7 eV on average, and was usually too wide."}, "notes": ["Excitations within a partly filled d shell can absorb light far below this gap.", "Coordinates of k are in the reciprocal axes of the conventional cell.", "The remaining notes are on the crystal's structure and ground state.", "r²SCAN+U can choose the wrong magnetic order, or give one to a crystal that really has none."], "structure": {"cell": {"a": 4.69, "b": 5.89, "c": 10.107, "beta": 89.94}, "sites": [["Li", "2a", 0, 0, 0], ["Li", "2d", 0.5, 0, 0.5], ["Ni", "2e", 0.0184, 0.25, 0.2777], ["Co", "2e", 0.4811, 0.25, 0.7778], ["P", "2e", 0.5845, 0.25, 0.0968], ["P", "2e", 0.9177, 0.25, 0.5917], ["O", "2e", 0.2415, 0.25, 0.596], ["O", "2e", 0.2597, 0.25, 0.1007], ["O", "2e", 0.7048, 0.25, 0.9549], ["O", "2e", 0.7951, 0.25, 0.4501], ["O", "4f", 0.2217, 0.5426, 0.337], ["O", "4f", 0.2755, 0.5433, 0.832]], "relaxed_in": "r²SCAN+U (U = 2.4 eV on Ni and 2.3 eV on Co)", "starting_structure": "a calculated one from the Materials Project"}, "values": {"band_gap_eV": 4.61, "gap_type": "indirect", "valence_top_at": "Γ", "conduction_bottom_at": "zone-boundary point k = (0.5, 0.5, 0)", "least_direct_gap_eV": 4.67, "least_direct_gap_at": "zone-boundary point k = (0, 0, 0.5)", "sizes_of_the_largest_moments_within_atomic_spheres_μB": {"Co": 2.63, "Ni": 1.74}}, "ground_state": {"method": "r²SCAN+U", "program": "dft", "energy_above_hull_meV_per_atom": 0, "band_gap_eV": 3.51, "magnetic_order": "antiferromagnetic"}, "run_times": {"this_property": ["HSE06 single point with band energies (28 atoms, 16 k-points, bands at 5 k-points, spin-polarised): 90 s on 16 vCPUs (Intel Xeon)."]}}